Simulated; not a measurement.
{"formula": "Zr2V3Co", "space_group": "Amm2", "property": "Bader charges", "method": {"name": "r²SCAN, with Bader's analysis of the density", "program": "our DFT code", "known_error": "In our tests on over 100 crystals, our DFT code's and VASP's mean charges of an element differed by 0.01 e in the median, and by about 0.3 e at most, in perchlorates, where our DFT code's match a calculation with all the electrons."}, "notes": ["Sites are numbered by element in the order of the structure's list, and are given only where an element's atoms differ by 0.05 e or more.", "A Bader charge is not an oxidation state: in a salt it's usually smaller, and in an alloy it also counts how the atoms share the space.", "Our own script averages the atoms' charges, and gives any maximum of the density on a bond between two like atoms of a non-metal or metalloid to those atoms.", "Electrons between the atoms, as in an electride, count as an atom's unless the density has a maximum there.", "The remaining notes are on the crystal's structure and ground state.", "r²SCAN puts the magnetic metals Cr, Fe and Co too low in energy beside many of their compounds, so one that has been made can seem unstable, most of all where that element is among its competing phases."], "caution": "The crystal's structure or ground state is in some doubt; see the notes after the results.", "structure": {"cell": {"a": 8.314, "b": 5.245, "c": 8.709}, "sites": [["Zr", "4c", 0.1944, 0, 0], ["Zr", "4c", 0.3224, 0, 0.3325], ["V", "2a", 0, 0, 0.5051], ["V", "2b", 0.5, 0, 0.8579], ["V", "4c", 0.2669, 0, 0.6675], ["V", "4d", 0, 0.2512, 0.2512], ["Co", "4e", 0.5, 0.2498, 0.5884]], "relaxed_in": "r²SCAN", "starting_structure": "a calculated one, made by putting other elements into a structure from the Materials Project or the Crystallography Open Database and relaxing it with the learned potential PET-OMat"}, "values": {"mean_charges_e": {"Zr": 1.11, "V": -0.27, "Co": -1.42}, "charges_of_unlike_sites_e": {"Zr1": 1.06, "Zr2": 1.16, "V1": -0.5, "V2": 0.12, "V3": -0.13, "V4": -0.48}, "mean_basin_volumes_Å3": {"Zr": 15.5, "V": 15.6, "Co": 17.2}}, "ground_state": {"method": "r²SCAN", "program": "our DFT code", "energy_above_hull_meV_per_atom": 32, "magnetic_order": "ferrimagnetic", "kind_of_order_is_decided_in_this_method": false}, "notes_on_the_results": {"notes": ["The remaining notes are on the crystal's structure and ground state.", "Another structure of this formula, one built by analogy with a form of Zr₂V₃Fe, in space group R-3m, lies 20 meV per atom below the crystal.", "DFT often gives a metal weak moments that the real one lacks, so this one's may not be real."]}, "run_times": {"this_property": ["Our DFT code, r²SCAN single point with Bader charges (12 atoms, 480 k-points, spin-polarised): 3.9 min on 16 vCPUs (Intel Xeon)."]}}